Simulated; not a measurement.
{"formula": "BaAl2Ge2", "space_group": "I4/mmm", "property": "phonon-limited electrical resistivity", "method": {"name": "Harmonic phonons and their coupling to the electrons by linear response in r²SCAN, without spin–orbit coupling, and then the Boltzmann equation, whose result our own script scales to the converged plasma energy", "program": "dft", "known_error": "In our tests it gave 0.35 to 1.6 times the measured resistivities of 37 compounds, and typically 0.85 times."}, "notes": ["The mesh of phonons stands for a supercell 11 Å wide. The electrons' smearing of 0.4 eV, with which the phonons were calculated, can hide a weak charge-density wave. For the sums over the Fermi surface, the phonons and their coupling were interpolated onto a much denser mesh.", "The resistivity that is given without an axis is the inverse of the conductivity's mean over directions, the mean free path is a mean too, and the plasma energy a root mean square.", "In our tests on 20 superconductors, λ in r²SCAN was typically 1.5 times the value inferred from experiment.", "The remaining notes are on the crystal's structure and ground state.", "A real form can lie above another if it is made at high pressure or temperature. DFT can also misrank two forms, as r²SCAN puts rutile above anatase, and hcp Co above bcc."], "caution": "Some of these results are doubtful; see the notes after them.", "values": {"resistivity_300K_microohm_cm": 85, "resistivity_by_axis_300K_microohm_cm": {"a": 80, "c": 98}, "resistivity_rise_300K_percent_per_K": 0.36, "resistivity_77K_microohm_cm": 15, "resistivity_of_8nm_wire_along_best_of_three_axes_300K_microohm_cm": 140, "current_weighted_mean_free_path_300K_nm": 7.7, "drude_lifetime_300K_fs": 13, "electronic_thermal_conductivity_by_wiedemann_franz_300K_W_per_m_K": 8.7, "plasma_energy_eV": 2.1, "plasma_energy_by_axis_eV": {"a": 2.2, "c": 1.9}, "root_mean_square_fermi_speed_1e6_m_per_s": 0.44, "states_of_both_spins_at_fermi_level_per_eV_per_atom": 0.21, "electron_phonon_coupling_lambda": 0.35, "transport_electron_phonon_coupling": 0.38, "phonon_energy_below_which_half_of_the_transport_coupling_lies_meV": 13, "phonon_energy_below_which_half_of_the_resistivity_at_77K_lies_meV": 10}, "structure": {"cell": {"a": 4.146, "c": 13.839}, "sites": [["Ba", "2a", 0, 0, 0], ["Al", "4d", 0, 0.5, 0.25], ["Ge", "4e", 0, 0, 0.3615]], "relaxed_in": "r²SCAN", "starting_structure": "a measured one from the Crystallography Open Database"}, "ground_state": {"method": "r²SCAN", "program": "dft", "energy_above_hull_meV_per_atom": 11, "magnetic_order": "none"}, "notes_on_the_results": {"notes": ["The ground state is a semimetal, whose bands overlap by under 0.5 eV, so the values depend strongly on where the functional puts the bands' edges. Two such crystals that we compared with measurements got only about a third of their measured resistivities.", "In μΩ cm, the resistivity is 1207 times the transport coupling, λ_tr, over the square of the plasma energy in eV, times 0.96 for how fully 300 K excites the phonons, and times 0.84 for the rest: the current favours the states that scatter least, and the bands change within kT of the Fermi level. The rise with temperature and the value at 77 K are by Ziman's formula, which at 77 K lay 10 to 80% above the full Boltzmann equation in our tests.", "The wire is a square one along a, the best of three directions at right angles, whose walls scatter every electron diffusely. Wires in other directions may differ: in our two tests on cubic metals, they gave up to 7% more in NiAl, and about twice as much in ReO₃.", "The mean free path isn't scaled to the converged plasma energy, and its convergence with the mesh for the Fermi surface wasn't checked. With an eighth of the points on the mesh for the Fermi surface, the resistivity comes out within 1%, and the wire's differs by 1%. The density of states on the mesh for the Fermi surface is 7% above the converged one, so λ is probably about as much too high. The figure that is given for the states at the Fermi level is the converged one, and not the mesh's. There were 2 runs, in which the phonons' mesh, the k-points and the Fermi surface's mesh stood for supercells of the following widths. At 11, 34 and 90 Å, the Fermi surface wasn't well resolved, and λ was 0.35. The run at 11, 34 and 134 Å gave this result. The phonons' own mesh wasn't refined. The phonons were calculated directly at none of the wavevectors that would double the primitive cell, so an instability there could be missed.", "The remaining notes are on the crystal's structure and ground state.", "The crystal lies 11 meV per atom above another structure of this formula, a measured one (COD 1532737) in space group Pnma."]}, "run_times": {"this_property": ["r²SCAN single point, 2 runs (5 atoms): 5 s (72 k-points) and 20 s (800 k-points) on 4 vCPUs (Intel Xeon).", "r²SCAN relaxation (5 atoms, 400 k-points, 2 steps): 10 s on 4 vCPUs (Intel Xeon).", "r²SCAN DFPT electron–phonon coupling with its ground state, Boltzmann resistivity and Eliashberg equations (5 atoms, 243 k-points, 9-point q-mesh, 4,608-point fine k- and q-mesh): 27 min on 16 vCPUs (Intel Xeon).", "r²SCAN DFPT electron–phonon coupling with its ground state, Boltzmann resistivity and Eliashberg equations (5 atoms, 243 k-points, 9-point q-mesh, 15,552-point fine k- and q-mesh): 17 min on 60 vCPUs (Intel Xeon).", "Together these used 24 vCPU-hours."]}}